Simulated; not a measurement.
{"formula": "Ba2MgWO6", "space_group": "Fm-3m", "property": "the optical frequencies, with the atoms that move in each", "method": {"name": "lattice dynamics at Γ, starting from the crystal as relaxed in BLYP", "program": "our DFT code", "run_in": "BLYP", "as_run": ["Our DFT code calculated the vibrations at Γ by perturbation theory in BLYP, for the relaxed crystal."], "in_general": "The harmonic frequencies at the zone centre of the primitive cell are calculated in the ground state's own method and magnetic order, for a metal or an insulator. They leave out the longitudinal shift, anharmonicity and the rest of the zone, so they can't show that a crystal is stable. Against 15 or more crystals' measurements, r²SCAN's and HSE06's highest frequency was typically 2 or 3% off, more if soft. Our DFT code gives the force constants, or VASP the forces on displaced atoms, from which our own scripts take them. The scripts impose the crystal's symmetry and the acoustic sum rule, and find the modes."}, "notes": ["Our DFT code calculated the vibrations at Γ by perturbation theory in BLYP, for the relaxed crystal."], "structure": {"cell": {"a": 8.267}, "sites": [["Ba", "8c", 0.25, 0.25, 0.25], ["Mg", "4a", 0, 0, 0], ["W", "4b", 0.5, 0.5, 0.5], ["O", "24e", 0.2627, 0, 0]], "relaxed_in": "BLYP", "starting_structure": "a measured one from the Crystallography Open Database"}, "values": {"lowest_optical_vibration_at_Γ_in_cm⁻¹": 111, "highest_vibration_at_Γ_without_the_longitudinal_shift_in_cm⁻¹": 753}, "notes_on_the_results": {"notes": ["Optical vibrations at Γ in cm⁻¹, each with the element that has the largest share of its kinetic energy: 111 (×3, 100% Ba), 115 (×3, 100% O), 117 (×3, 51% Ba), 244 (×3, 71% Mg), 253 (×3, 100% O), 306 (×3, 42% O), 419 (×3, 100% O), 500 (×2, 100% O), 549 (×3, 95% O), 753 (100% O). In a polar crystal these are the transverse frequencies.", "Each element's frequency in cm⁻¹, if one of its atoms moved in every primitive cell, all in step, with the other atoms held, as a root mean square over sites and directions: Ba 100, Mg 263, W 218 and O 398. The root mean square of all the frequencies at Γ, with the three acoustic ones as zero, is 330 cm⁻¹."]}, "run_times": {"this_calculation": ["Our DFT code, BLYP DFPT Γ-point phonons with their ground state (10 atoms, 5×5×5 k-mesh): 44 s on 4 vCPUs (AMD EPYC)."]}}